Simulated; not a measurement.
{"formula": "Ca3Ge2Si2", "space_group": "C2/m", "property": "orbital make-up of the electronic states", "method": {"name": "r²SCAN, with Löwdin's projections of the states", "program": "our DFT code", "known_error": "In our tests on 61 crystals, our DFT code and VASP agreed within 0.05 eV on a centre and 1 point on a share nine times in ten, but another choice of orbitals often changes a share by 10 to 60% of itself, and typically moves a centre by 0.1 eV, or by 0.3 for an early metal's d and 0.7 for a metal's p."}, "notes": ["Our DFT code projects the states on free atoms' orbitals, made orthogonal by Löwdin's method, and our own script averages over energy, so counts and shares are approximate.", "A shell's centre is the mean energy of the middle 80% of its filled states, over all its element's atoms, and its marks are the means around their 10% and 90% points. Its count includes its share of the bonds, so a formally empty shell has one too.", "Energies are from the Fermi level, and states are counted down to −17 eV. A shell may have gaps between its marks, so its centre is a mean and needn't be a level. Weight in a distant band can pull a mark far out, and the centre too.", "Densities of states are of both spins, and are converged to about 5%, except beside narrow peaks and in dips. Those at the Fermi level are averaged over about 0.1 eV, so beside a steep edge they take in its tail.", "The rest of the states lies in shells that aren't named, such as most elements' outer s, or in no orbital, as between the atoms. Most metals' empty p shells aren't projected on, so their neighbours' counts and shares take in part of that weight.", "The empty d shell of Ca is projected on for the shares, and not for the counts.", "The d shell of Ca is wide enough to take in part of the neighbours' states, so its weight at the Fermi level can be too high."], "structure": {"cell": {"a": 10.788, "b": 4.414, "c": 7.601, "beta": 116.36}, "sites": [["Ca", "2a", 0, 0, 0], ["Ca", "4i", 0.1785, 0, 0.633], ["Ge", "4i", 0.4749, 0, 0.6587], ["Si", "4i", 0.3015, 0, 0.0665]], "relaxed_in": "r²SCAN", "starting_structure": "a calculated one from the Alexandria database"}, "values": {"filled_shells": {"Ge 4s": {"electrons_per_atom": 1.6, "centre_eV": -8.53, "lower_mark_eV": -10.7, "upper_mark_eV": -4.1}, "Ge 4p": {"electrons_per_atom": 3.5, "centre_eV": -2.53, "lower_mark_eV": -5.8, "upper_mark_eV": -0.9}, "Si 3p": {"electrons_per_atom": 3.3, "centre_eV": -3.42, "lower_mark_eV": -8.1, "upper_mark_eV": -0.8}}, "states_at_the_fermi_level_per_eV_per_atom": 0.25, "mean_states_per_eV_per_atom_in_ranges_from_the_fermi_level": {"−1.5 to 0 eV": 0.38, "−0.3 to 0 eV": 0.24, "0 to 0.3 eV": 0.28, "0 to 1.5 eV": 0.41}, "shares_at_the_fermi_level_percent": {"Ca 3d": 36, "Si 3p": 28, "Ge 4p": 22, "Ge 4s": 2, "the rest": 12}, "states_at_the_fermi_level_per_eV_per_atom_of_its_element": {"Ca 3d": 0.21, "Ge 4s": 0.013, "Ge 4p": 0.19, "Si 3p": 0.25}}, "ground_state": {"method": "r²SCAN", "program": "our DFT code", "energy_above_hull_meV_per_atom": 40, "magnetic_order": "none"}, "notes_on_the_results": {"notes": ["Within 1.5 eV of the Fermi level the density of states, per eV and atom and averaged over about 0.1 eV, is highest (0.65) at the lower end of that range. Within 1.5 eV of the Fermi level it is lowest (0.23) at −0.10 eV."]}, "run_times": {"this_property": ["Our DFT code, r²SCAN single point with density of states, 2 runs (7 atoms, 10×10×10 k-mesh, 17×17×17 k-mesh for the density of states): 40 to 42 s each on 16 vCPUs (AMD EPYC).", "Of these, the runs added for the analysis of the shells (methods run: r²SCAN) used 11 vCPU-minutes.", "Of these, the runs added for the analysis of the Fermi level (methods run: r²SCAN) used 11 vCPU-minutes.", "A calculation may also rest on runs that weren't added for it."]}}